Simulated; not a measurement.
{"formula": "Zn2Sn3O8", "space_group": "C2/m", "property": "shifts of the vibrations at Γ with pressure", "method": {"name": "harmonic modes at Γ, from force constants by perturbation theory in r²SCAN, in cells with 2% less and more volume, with the shape and atoms relaxed", "program": "The DFT code, with our own scripts for the modes and their slopes", "known_error": "In our tests on 14 insulators without moments, half of 62 measured slopes, all under 10 cm⁻¹ per GPa, were met within 0.4, and nine in ten within 1.1."}, "notes": ["A Grüneisen parameter is −d ln ν/d ln V, and a slope is that times the frequency over the bulk modulus, both at zero pressure and 0 K.", "In our tests, two codes' Grüneisen parameters differed by up to 0.15 for lines above 170 cm⁻¹, and mostly by up to 0.4 for those from 90 to 150, and none under 90 was compared. For a line near 90 cm⁻¹ that pressure softens fast, they were −5.9 and −4.4.", "Polar modes are taken at their transverse frequencies.", "The cell's angles change too, so the axes' changes needn't add up to the volume's.", "The values leave out spin–orbit coupling.", "The remaining notes are on the crystal's structure and ground state.", "The gap of an oxide of Zn, Cd, In or tetravalent Sn in r²SCAN is often half the real one."], "values": {"highest_mode_slope_cm-1_per_GPa": 5.4, "highest_mode_gruneisen_parameter": 1.06, "least_gruneisen_parameter_of_modes_from_50_cm-1": -1.7, "modes": [{"frequency_cm-1": 82, "symmetry": "Bg", "allowed_in": "Raman", "gruneisen_parameter": -1.7, "slope_cm-1_per_GPa": -1.1, "kinetic_energy_and_motion": "Sn 75%, Zn 16%"}, {"frequency_cm-1": 103, "symmetry": "Bu", "allowed_in": "infrared", "gruneisen_parameter": -1.1, "slope_cm-1_per_GPa": -0.9, "kinetic_energy_and_motion": "Sn 85%"}, {"frequency_cm-1": 140, "symmetry": "Ag", "allowed_in": "Raman", "gruneisen_parameter": 0.1, "slope_cm-1_per_GPa": 0.1, "kinetic_energy_and_motion": "Zn 84%, O 16%"}, {"frequency_cm-1": 143, "symmetry": "Bg", "allowed_in": "Raman", "gruneisen_parameter": -0.1, "slope_cm-1_per_GPa": -0.1, "kinetic_energy_and_motion": "Zn 57%, O 27%, Sn 15%"}, {"frequency_cm-1": 148, "symmetry": "Au", "allowed_in": "infrared", "gruneisen_parameter": 0.5, "slope_cm-1_per_GPa": 0.5, "kinetic_energy_and_motion": "Sn 61%, Zn 32%"}, {"frequency_cm-1": 151, "symmetry": "Bu", "allowed_in": "infrared", "gruneisen_parameter": 1.0, "slope_cm-1_per_GPa": 1.2, "kinetic_energy_and_motion": "Zn 61%, O 22%, Sn 16%"}, {"frequency_cm-1": 166, "symmetry": "Ag", "allowed_in": "Raman", "gruneisen_parameter": 1.3, "slope_cm-1_per_GPa": 1.7, "kinetic_energy_and_motion": "Zn 82%"}, {"frequency_cm-1": 190, "symmetry": "Bg", "allowed_in": "Raman", "gruneisen_parameter": 0.47, "slope_cm-1_per_GPa": 0.7, "kinetic_energy_and_motion": "Sn 83%, O 16%"}, {"frequency_cm-1": 198, "symmetry": "Bu", "allowed_in": "infrared", "gruneisen_parameter": 1.14, "slope_cm-1_per_GPa": 1.8, "kinetic_energy_and_motion": "Zn 64%, Sn 30%"}, {"frequency_cm-1": 234, "symmetry": "Au", "allowed_in": "infrared", "gruneisen_parameter": 0.78, "slope_cm-1_per_GPa": 1.4, "kinetic_energy_and_motion": "Sn 51%, Zn 35%"}, {"frequency_cm-1": 261, "symmetry": "Ag", "allowed_in": "Raman", "gruneisen_parameter": 0.88, "slope_cm-1_per_GPa": 1.8, "kinetic_energy_and_motion": "O 42%, Sn 37%, Zn 20%"}, {"frequency_cm-1": 288, "symmetry": "Bu", "allowed_in": "infrared", "gruneisen_parameter": 0.75, "slope_cm-1_per_GPa": 1.7, "kinetic_energy_and_motion": "Sn 63%, O 25%"}, {"frequency_cm-1": 316, "symmetry": "Bg", "allowed_in": "Raman", "gruneisen_parameter": 1.55, "slope_cm-1_per_GPa": 3.8, "kinetic_energy_and_motion": "O 66%, Zn 21%"}, {"frequency_cm-1": 325, "symmetry": "Au", "allowed_in": "infrared", "gruneisen_parameter": 0.91, "slope_cm-1_per_GPa": 2.3, "kinetic_energy_and_motion": "O 86%"}, {"frequency_cm-1": 326, "symmetry": "Bu", "allowed_in": "infrared", "gruneisen_parameter": 0.7, "slope_cm-1_per_GPa": 1.8, "kinetic_energy_and_motion": "O 67%, Sn 28%"}, {"frequency_cm-1": 329, "symmetry": "Ag", "allowed_in": "Raman", "gruneisen_parameter": 0.99, "slope_cm-1_per_GPa": 2.6, "kinetic_energy_and_motion": "Sn 48%, O 41%"}, {"frequency_cm-1": 350, "symmetry": "Bu", "allowed_in": "infrared", "gruneisen_parameter": 1.14, "slope_cm-1_per_GPa": 3.1, "kinetic_energy_and_motion": "O 71%, Sn 21%"}, {"frequency_cm-1": 379, "symmetry": "Bg", "allowed_in": "Raman", "gruneisen_parameter": 1.18, "slope_cm-1_per_GPa": 3.5, "kinetic_energy_and_motion": "O 98%; stretches Sn–O"}, {"frequency_cm-1": 400, "symmetry": "Ag", "allowed_in": "Raman", "gruneisen_parameter": 0.84, "slope_cm-1_per_GPa": 2.6, "kinetic_energy_and_motion": "O 100%"}, {"frequency_cm-1": 404, "symmetry": "Au", "allowed_in": "infrared", "gruneisen_parameter": 1.23, "slope_cm-1_per_GPa": 3.9, "kinetic_energy_and_motion": "O 87%; stretches Sn–O"}, {"frequency_cm-1": 404, "symmetry": "Bu", "allowed_in": "infrared", "gruneisen_parameter": 1.24, "slope_cm-1_per_GPa": 3.9, "kinetic_energy_and_motion": "O 89%; stretches Sn–O"}, {"frequency_cm-1": 442, "symmetry": "Ag", "allowed_in": "Raman", "gruneisen_parameter": 1.06, "slope_cm-1_per_GPa": 3.7, "kinetic_energy_and_motion": "O 100%; stretches Sn–O"}, {"frequency_cm-1": 481, "symmetry": "Bu", "allowed_in": "infrared", "gruneisen_parameter": 1.73, "slope_cm-1_per_GPa": 6.5, "kinetic_energy_and_motion": "O 87%; stretches Sn–O and Zn–O"}, {"frequency_cm-1": 484, "symmetry": "Ag", "allowed_in": "Raman", "gruneisen_parameter": 1.8, "slope_cm-1_per_GPa": 6.9, "kinetic_energy_and_motion": "O 97%; stretches Zn–O and Sn–O"}, {"frequency_cm-1": 487, "symmetry": "Bg", "allowed_in": "Raman", "gruneisen_parameter": 1.12, "slope_cm-1_per_GPa": 4.3, "kinetic_energy_and_motion": "O 97%; stretches Sn–O"}, {"frequency_cm-1": 494, "symmetry": "Bg", "allowed_in": "Raman", "gruneisen_parameter": 0.88, "slope_cm-1_per_GPa": 3.4, "kinetic_energy_and_motion": "O 93%; stretches Sn–O"}, {"frequency_cm-1": 501, "symmetry": "Au", "allowed_in": "infrared", "gruneisen_parameter": 0.69, "slope_cm-1_per_GPa": 2.7, "kinetic_energy_and_motion": "O 96%; stretches Sn–O"}, {"frequency_cm-1": 545, "symmetry": "Bu", "allowed_in": "infrared", "gruneisen_parameter": 1.03, "slope_cm-1_per_GPa": 4.4, "kinetic_energy_and_motion": "O 92%; stretches Sn–O"}, {"frequency_cm-1": 550, "symmetry": "Ag", "allowed_in": "Raman", "gruneisen_parameter": 0.96, "slope_cm-1_per_GPa": 4.2, "kinetic_energy_and_motion": "O 96%; stretches Sn–O"}, {"frequency_cm-1": 557, "symmetry": "Au", "allowed_in": "infrared", "gruneisen_parameter": 1.16, "slope_cm-1_per_GPa": 5.1, "kinetic_energy_and_motion": "O 91%; stretches Sn–O"}, {"frequency_cm-1": 559, "symmetry": "Bu", "allowed_in": "infrared", "gruneisen_parameter": 0.86, "slope_cm-1_per_GPa": 3.8, "kinetic_energy_and_motion": "O 94%; stretches Sn–O"}, {"frequency_cm-1": 591, "symmetry": "Au", "allowed_in": "infrared", "gruneisen_parameter": 0.79, "slope_cm-1_per_GPa": 3.7, "kinetic_energy_and_motion": "O 98%; stretches Sn–O"}, {"frequency_cm-1": 592, "symmetry": "Bg", "allowed_in": "Raman", "gruneisen_parameter": 0.95, "slope_cm-1_per_GPa": 4.4, "kinetic_energy_and_motion": "O 94%; stretches Sn–O"}, {"frequency_cm-1": 640, "symmetry": "Bu", "allowed_in": "infrared", "gruneisen_parameter": 1.16, "slope_cm-1_per_GPa": 5.8, "kinetic_energy_and_motion": "O 97%; stretches Sn–O and Zn–O"}, {"frequency_cm-1": 640, "symmetry": "Ag", "allowed_in": "Raman", "gruneisen_parameter": 0.9, "slope_cm-1_per_GPa": 4.5, "kinetic_energy_and_motion": "O 99%; stretches Sn–O"}, {"frequency_cm-1": 649, "symmetry": "Ag", "allowed_in": "Raman", "gruneisen_parameter": 1.06, "slope_cm-1_per_GPa": 5.4, "kinetic_energy_and_motion": "O 99%; stretches Sn–O and Zn–O"}], "bulk_modulus_GPa": 127, "percent_change_of_axes_for_1_percent_of_volume": {"a": 0.58, "b": 0.17, "c": 0.17}}, "structure": {"cell": {"a": 10.149, "b": 6.315, "c": 5.4, "beta": 111.95}, "sites": [["Zn", "4i", 0.3298, 0, 0.8698], ["Sn", "2a", 0, 0, 0], ["Sn", "4h", 0, 0.262, 0.5], ["O", "4i", 0.115, 0, 0.7416], ["O", "4i", 0.3823, 0, 0.2626], ["O", "8j", 0.1106, 0.2366, 0.2538]], "relaxed_in": "r²SCAN", "starting_structure": "a calculated one from the Alexandria database"}, "ground_state": {"method": "r²SCAN", "program": "dft", "energy_above_hull_meV_per_atom": 84, "magnetic_order": "none"}, "notes_on_the_results": {"notes": ["A separate calculation of its harmonic spectrum, by frozen waves, found no imaginary mode at its own wavevectors."]}, "run_times": {"this_property": ["r²SCAN relaxation in a fixed cell, 7 runs (13 atoms, 252 k-points): from 11 s (1 step) to 19 s (4 steps) on 16 vCPUs (AMD EPYC), summing to 1.9 min.", "r²SCAN DFPT Γ-point phonons with their ground state, 3 runs (13 atoms, 105 k-points): 16 to 57 s each on 16 vCPUs, summing to 1.9 min.", "Together these used 59 vCPU-minutes."]}}